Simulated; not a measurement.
{"formula": "Rh6ZnAs4", "space_group": "P-6m2", "property": "optical response and colour of a metal", "method": {"name": "r²SCAN", "program": "dft", "known_error": "In our tests on 21 metals, its reflectance near 633 nm missed the measured one by 4 percentage points in the median, but by 19 to 28 in copper, TiN and AuAl₂, and in an earlier test by 38 in VN."}, "notes": ["The spectrum is that of independent particles, without local fields or spin–orbit coupling. The free electrons' damping isn't calculated, but taken as 0.1 eV. The transitions between bands are smeared by 0.1 eV, and their lifetimes, which would smooth peaks and dips, are left out.", "A reflectance is a flat surface's at normal incidence, and the colour is that of its mirror reflection in daylight. They and ε are means over polarisations. The film is free-standing and has that mean ε, and the sunlight is AM1.5G. The sphere is far smaller than the wavelength, and a value for a range is a mean over photon energy. The dip is the lowest clear local minimum from 390 to 750 nm, and its place is only rough.", "The lowest plasmon is taken as the first energy at which ε₁ rises through zero with an ε₂ under 2, or under 5 if that zero is sharp. The strongest peak of energy loss can lie far higher. Over 8 eV ε₁ often grazes zero, so the plasmon can be many eV wide, and another zero could have counted. Its energy hasn't been tested against measurement."], "structure": {"cell": {"a": 7.394, "c": 3.484}, "sites": [["Rh", "3j", 0.5327, 0.4673, 0], ["Rh", "3k", 0.1817, 0.8183, 0.5], ["Zn", "1a", 0, 0, 0], ["As", "1c", "1/3", "2/3", 0], ["As", "3k", 0.8112, 0.1888, 0.5]], "relaxed_in": "r²SCAN", "starting_structure": "a calculated one from the Alexandria database"}, "values": {"unscreened_plasma_energy_of_free_electrons_eV": 2.78, "least_unscreened_plasma_energy_over_polarisations_eV": 2.42, "polarisation_of_plasmon_and_onset": "along c", "lowest_plasmon_eV": 20.42, "interband_onset_eV": null, "reflectance_percent": {"450 nm": 52, "550 nm": 47, "633 nm": 49, "650 nm": 49}, "permittivity_at_633_nm": {"ε1": 6.1, "ε2": 20}, "dip_in_reflectance": {"wavelength_nm": 550, "reflectance_percent": 47}, "interband_ε2": {"0.5 eV": 62, "0.75 eV": 34, "1 eV": 30, "1.25 eV": 25, "1.5 eV": 25, "2 eV": 20, "3 eV": 16, "5 eV": 9.9}, "colour_CIELAB": {"L*": 75, "a*": 2, "b*": -3, "C*": 4}, "sunlight_absorbed_by_an_opaque_piece_percent": 47, "daylight_through_a_10_nm_film_percent": 23, "width_of_hyperbolic_range_eV": 0.0, "absorption_of_a_small_sphere_in_water_um2_per_um3": {"400 to 700 nm": 12, "700 to 1350 nm": 5.2}, "mean_interband_ε2_from_800_to_2500_nm": 32}, "ground_state": {"method": "r²SCAN", "program": "dft", "energy_above_hull_meV_per_atom": 76, "magnetic_order": "none"}, "notes_on_the_results": {"notes": ["The free electrons' plasma energy is 2.78 eV (2.4 across c and 3.4 along c). The plasmon is given for light polarised along c, where the crystal conducts best. That polarisation's ε₁ first rises through zero at 1.10 eV, but with an ε₂ of 20 that is too damped to count as a plasmon. The lowest zero that is sharp, or has little loss, is the plasmon at 20.42 eV.", "For light polarised along c, the ε₂ of the transitions between bands is already over 1 at 0.3 eV, the lowest energy that is looked at, so no onset is given. A clear window, in which it stays under 1 just above the plasmon, is looked for only where the plasmon lies under 5 eV.", "At 633 nm, depending on the polarisation, it reflects 52% across c and 43% along c, a contrast of 9 points.", "The absorption of a small sphere of it in water has no strong, clear peak between 0.5 and 5 eV, but rises to 52 μm² per μm³ by 5 eV. The sphere's plasmon needs ε₁ near −3.5 and a small ε₂.", "From 3.19 eV to 4.19 eV, ε₁ is negative for one polarisation and positive for another, and that is the widest of several such stretches. But to count as hyperbolic it has to be larger in size than ε₂ in both, and no such range is 0.05 eV wide. Within that stretch it comes nearest at 3.62 eV, where ε is −1.6 + 15i across c and 2.0 + 17i along c."]}, "run_times": {"this_property": ["r²SCAN single point with independent-particle optics (11 atoms, 468 k-points, 169 bands, k·p interpolation between the k-points): 4.7 min on 4 vCPUs (Intel Xeon)."]}}